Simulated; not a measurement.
{"reaction": "[Ga(H₂O)₆]³⁺ + H₂P₂O₇²⁻ ⇌ [Ga(H₂P₂O₇)(H₂O)₄]⁺ + 2 H₂O", "what": "Binding of H₂P₂O₇²⁻, to give Ga(III) with 1 × pyrophosphate, at a net charge of +1", "ligand": {"name": "pyrophosphate", "as_a_neutral_molecule": "H₄P₂O₇", "SMILES_without_its_movable_protons,_and_with_its_donors_numbered": "[O-:1]P([O-:2])(=[O:3])OP([O-:4])([O-:5])=[O:6]"}, "about": "An equilibrium in water at 25 °C and infinite dilution, of the sort that decides what wet etches, cleans and polishes dissolve and keep in solution. A complex here has one central atom, and is given in its lowest form found, with whatever number of bound waters that has. Ions and ligands are crossed to fill series, so many of these species would really precipitate, polymerise or react further, or form too slowly to be seen, and none of that is considered.", "series": ["Binding of H₂P₂O₇²⁻, to give M(III) with 1 × pyrophosphate, at a net charge of +1", "Binding of L, with a charge of −2, to give Ga(III) with 1 × L, at a net charge of +1", "Binding of H₂P₂O₇²⁻, to give Ga(III) with n × pyrophosphate, at a net charge of +3 − 2n"], "method": {"solvent": "There are two models of the water, both inside a continuum. The fuller one gives each solute 12 explicit outer waters, beyond any that are bound to its centre. The other has no outer waters. The continuum has no hydrogen bonds, and hydrates small or highly charged ions too weakly, so without outer waters a reaction that neutralises charge is often too favourable by many powers of ten.", "structures": "The learned potential OrbMol-v2, with a cheap continuum and corrections from DFT, searched the number of bound waters, the donors, the protons' places, the shape and the conformation. The lowest forms were then relaxed in B3LYP-D4 by PySCF, in C-PCM water with SMD's radii, with def2-SVP on H to F, def2-TZVP on heavier atoms (less the main groups' f functions), and diffuse functions on N, chalcogens and halogens. They were ranked by their free energy in ωB97M-V, the main method, less 8 kJ/mol for each bound water, which is our estimate of its gain from outer waters. The lowest was given outer waters, as were any close second and any likely form with one or two more bound waters, which may last only among outer ones. The lowest of those was then taken, by that method and the potential's vibrations, or by DFT's own where those were in doubt. It's used in every method. The model with no outer waters uses the form from which that cluster was begun, which needn't be its own lowest. Except under its clusters, a species is described below as it is with no outer waters.", "outer_waters": "The learned potential searched about 250 arrangements of the outer waters on that form, and B3LYP-D4 relaxed the whole of the likeliest cluster in which the solute keeps its protons and ligands. Its vibrations are from one-sided differences of DFT's forces, less the potential's estimate of their anharmonic error. A solute X has the chemical potential of X(H₂O)₁₂, less that of (H₂O)₁₂ at a twelfth of the liquid's concentration. One minimum so stands for the liquid's many arrangements. Bound waters may come off as it relaxes, which leaves more than 12 outer ones, and those further ones are subtracted at water's own chemical potential. The solute's conformation isn't searched again among the waters, so it may keep an inner hydrogen bond that they would really open. A free ligand, or an ion with only water's ligands, usually has the mean of two or three independent searches. Any CCSD(T) value with outer waters is ωB97M-V's, plus what CCSD(T) changes in the reaction without them, in which each proton is for this counted as H₃O⁺ less H₂O. There is none if a species has another form among the waters.", "free_energies": "All methods share the terms for nuclear motion: a rigid rotor with B3LYP-D4's unscaled harmonic vibrations, from differences of its forces, with Grimme's free-rotor entropy for modes under about 100 cm⁻¹. Small imaginary wavenumbers, which waters' nearly free turns often give, count as real. The terms include the spin's multiplicity and the symmetry number, which for a complex and its clusters is that of its donors on the nearest ideal polyhedron, halved if it's chiral and its ligand isn't. A linear complex has the whole molecule's, if that is larger. Other forms, conformers and orbital degeneracy aren't counted. Solutes are at 1 mol/L, and water is the pure liquid.", "open_forms": "Where one of the free ligand's lowest forms was closed by a hydrogen bond from an acidic OH, its open conformers were searched too, and the lowest was also given outer waters, unless it lay far higher.", "energies": "Final energies are single points by PySCF, in the def2-TZVPD basis with density fitting, in SMD's continuum of water at 25 °C, with SMD18's radii for Br and I and at least 2 Å for each metal. Elements past Kr have def2's scalar-relativistic core potentials, and there is no other relativity, no spin–orbit coupling and no counterpoise correction. The second continuum is C-PCM, with 1.2 times the van der Waals radii (1.32 Å for H, and at least 2.4 Å for metals) and no surface tensions. The values in a vacuum are on the same structures. There most ions with two or more negative charges don't bind their last electrons, which only the basis holds in. CCSD(T) is a composite estimate of its basis limit in a vacuum, with ωB97M-V's solvation energy added: Hartree–Fock in quadruple zeta, MP2's correlation extrapolated from triple and quadruple zeta (both by PySCF), and Psi4's DLPNO-CCSD(T) less its local MP2 in triple zeta, with its normal cut-offs, but for a tight one on pairs and looser ones on triples. The bases are jun-cc-pV(n+d)Z for H, B to F and Al to Cl, cc-pwCVnZ for the d block, and aug-cc-pwCVnZ less its highest diffuse shell for the heavier p block, with core potentials from Cu on. The d block's outer cores and the heavier p block's d shells are correlated, and other cores are frozen. On 14 small reactions of ours, the local approximation was 0.014 eV (0.6% of their mean size) from canonical CCSD(T) on average, and at most 0.04 eV (3%), and bound every complex a little too weakly.", "water": "With outer waters, a water molecule's chemical potential is the step from (H₂O)₁₂ to (H₂O)₁₃, by the means of about 16 searches of each. Without them, it's that of one molecule in the continuum, at 55.34 mol/L.", "properties": "Charges, spins and Wiberg's bond orders are of ωB97M-V's orbitals in SMD, in intrinsic atomic orbitals that are built on the free atoms' Hartree–Fock orbitals. The frontier levels are that calculation's too, where the lowest empty one is often a diffuse state, and the dipole is about the centre of mass.", "tests": "Of 464 species that were searched again with twice the starts, 13 came out over 14 kJ/mol lower with outer waters, which is 2.5 powers of ten in a constant, and 13 as much higher. The largest fall was 25 kJ/mol. Of 925 searches of outer waters on ions that had several, 1 ended over 25 kJ/mol above their middle one, or the lower of two. Such a stray is left out, but wouldn't be noticed in a complex with a ligand, which nearly always has only one. In 189 reactions with no outer waters, ωB97M-V/def2-QZVPPD was 2.9 kJ/mol from the main method on average (4.2% of their free energies' mean size). In 189 reactions with no outer waters, ωB97M-V by Psi4 was 0.9 kJ/mol from the main method on average (1.3% of their free energies' mean size).", "runs": "The runs below include those on rival forms, whose warnings needn't apply to the forms that are used."}, "results": [{"model": "with 12 outer waters", "equation": "[Ga(H₂O)₆]³⁺ + H₂P₂O₇²⁻ ⇌ [Ga(H₂P₂O₇)(H₂O)₄]⁺ + 2 H₂O", "known_error": "Against 553 binding constants that were measured, or follow from measured constants, ωB97M-V's values with 12 outer waters were 2.5 powers of ten off on average (50% of their mean size), with a mean error of +1.8. The other methods' average misses were: PBE0-D3(BJ) 3.3, r²SCAN-D4 2.9, CCSD(T) 2.5 (on 131). Between like-charged cases that differ only in the ion or the ligand, the 2741 changes were off by 67% of their measured mean size, and 92% of the 1754 of a power of ten or more had the right sign. Within one oxidation state, the 2708 changes were off by 67% of their measured mean size, and 92% of the 1736 of a power of ten or more had the right sign. The check of ωB97M-V, whose marks were 2 powers of ten, 50% and 85%, was missed. For the 172 with a ligand that we class, like this one, as binding by two donors, the mean error was +2.3, with a standard deviation of 1.8. For the 22 with this case's charges, the mean error was +1.6, with a standard deviation of 1.7. For the 7 with this ion, the mean error was +3.3, with a standard deviation of 3.2. For the 2 with this ligand, the mean error was +4.5.", "scatter": "Independent searches of one solute's outer waters scatter by about 6 kJ/mol, which here is a standard deviation of about 1.3 in the value.", "log₁₀ K of binding": {"ωB97M-V": 5.3, "PBE0-D3(BJ)": 6.7, "r²SCAN-D4": 5.0, "CCSD(T)": 6.7}, "agreement": "The 4 methods agree in sign, and span 1.7, or 32% of ωB97M-V's value. They share the structures and the model of the water, whose errors aren't in that spread."}, {"model": "with no outer waters", "equation": "[Ga(H₂O)₆]³⁺ + H₂P₂O₇²⁻ ⇌ [Ga(H₂P₂O₇)(H₂O)₄]⁺ + 2 H₂O", "known_error": "Against 553 binding constants that were measured, or follow from measured constants, ωB97M-V's values with no outer waters were 9.3 powers of ten off on average (185% of their mean size), with a mean error of +9.3. The other methods' average misses were: PBE0-D3(BJ) 10.0, r²SCAN-D4 10.1, LC-ωPBE-D3(BJ) 10.4, CCSD(T) 9.1 (on 188). Between like-charged cases that differ only in the ion or the ligand, the 2741 changes were off by 121% of their measured mean size, and 93% of the 1754 of a power of ten or more had the right sign. Within one oxidation state, the 2708 changes were off by 120% of their measured mean size, and 93% of the 1736 of a power of ten or more had the right sign. The check of ωB97M-V, whose marks were 2 powers of ten, 50% and 85%, was missed. For the 172 with a ligand that we class, like this one, as binding by two donors, the mean error was +9.8, with a standard deviation of 4.6. For the 22 with this case's charges, the mean error was +14.4, with a standard deviation of 6.3. For the 7 with this ion, the mean error was +16.2, with a standard deviation of 8.6. For the 2 with this ligand, the mean error was +19.2.", "log₁₀ K of binding": {"ωB97M-V": 20.6, "PBE0-D3(BJ)": 21.3, "r²SCAN-D4": 20.7, "LC-ωPBE-D3(BJ)": 21.5, "CCSD(T)": 22.1}, "agreement": "The 5 methods agree in sign, and span 1.5, or 7% of ωB97M-V's value. They share the structures and the model of the water, whose errors aren't in that spread.", "in_another_continuum": {"ωB97M-V in C-PCM": 33.3}}], "free_energy's_parts_kJ_per_mol": {"ωB97M-V energy in a vacuum": -2403.1, "ωB97M-V SMD solvation": 2293.2, "B3LYP-D4 nuclear motion, with spin and symmetry": -7.9, "total with no outer waters": -117.7, "ωB97M-V change to the model with outer waters": 87.5, "total with 12 outer waters": -30.2}, "species": [{"species": "[Ga(H₂O)₆]³⁺", "spin": "singlet", "coordination_number": 6, "shape": "octahedral", "bonds_to_the_centre": [{"donor": "H₂O", "B3LYP-D4_lengths_Å": [1.991, 1.992, 1.993, 1.997, 1.997, 1.997], "ωB97M-V_bond_orders": [0.4, 0.4, 0.4, 0.41, 0.41, 0.41]}], "ωB97M-V_charges_e": {"Ga": 1.45, "H₂O, on average": 0.26}, "most_positive_proton": {"on": "O", "ωB97M-V_charge_e": 0.459, "B3LYP-D4_bond_length_Å": 0.974}, "ωB97M-V_levels_eV": {"highest filled": -13.334, "lowest empty": 0.024}, "ωB97M-V_dipole_D": 5.44, "ωB97M-V_SMD_solvation_energy_kJ_per_mol": -2002.0, "CCSD_T1_diagnostic": 0.0099, "B3LYP-D4_zero_point_energy_kJ_per_mol": 399.4, "symmetry_number": 24, "searched": {"relaxations by the learned potential": 264, "constitutions ranked by DFT": 7, "forms that DFT began to relax": 4}, "its_clusters_with_outer_waters": [{"hydrogen_bonds_given_to_the_outer_waters": 12, "hydrogen_bonds_taken_from_them": 1, "ωB97M-V_charge_on_them_e": 1.03, "B3LYP-D4_bonds_to_the_centre_Å": {"H₂O": [1.981, 1.985, 1.989, 1.994, 2.031, 2.034]}, "ωB97M-V_chemical_potential_less_that_with_no_outer_waters_kJ_per_mol": -91.6}, {"hydrogen_bonds_given_to_the_outer_waters": 12, "hydrogen_bonds_taken_from_them": 2, "ωB97M-V_charge_on_them_e": 1.04, "B3LYP-D4_bonds_to_the_centre_Å": {"H₂O": [1.981, 1.982, 1.991, 1.997, 2.013, 2.026]}, "ωB97M-V_chemical_potential_less_that_with_no_outer_waters_kJ_per_mol": -92.7}, {"hydrogen_bonds_given_to_the_outer_waters": 12, "hydrogen_bonds_taken_from_them": 1, "ωB97M-V_charge_on_them_e": 1.04, "B3LYP-D4_bonds_to_the_centre_Å": {"H₂O": [1.988, 1.988, 1.991, 1.993, 2.008, 2.031]}, "ωB97M-V_chemical_potential_less_that_with_no_outer_waters_kJ_per_mol": -103.5}]}, {"species": "H₂P₂O₇²⁻", "spin": "singlet", "the_ligands'_movable_protons_are_on": {"phosphoryl O": 2}, "most_positive_proton": {"on": "O", "ωB97M-V_charge_e": 0.428, "B3LYP-D4_bond_length_Å": 0.972}, "ωB97M-V_most_negative_donor's_charge_e": -1.14, "ωB97M-V_levels_eV": {"highest filled": -9.952, "lowest empty": 0.912}, "ωB97M-V_dipole_D": 10.64, "ωB97M-V_SMD_solvation_energy_kJ_per_mol": -898.4, "CCSD_T1_diagnostic": 0.0145, "B3LYP-D4_zero_point_energy_kJ_per_mol": 131.8, "symmetry_number": 2, "searched": {"relaxations by the learned potential": 440, "constitutions ranked by DFT": 2, "forms that DFT began to relax": 4}, "other_forms": [{"form": "H₂P₂O₇²⁻", "spin": "singlet", "the_ligands'_movable_protons_are_on": {"phosphoryl O": 2}, "conformation": "closed by a hydrogen bond from an acidic OH to another of its oxygens", "free_energy_above_it_with_no_outer_waters_kJ_per_mol": {"ωB97M-V": -12.5, "PBE0-D3(BJ)": -14.8, "r²SCAN-D4": -15.2, "LC-ωPBE-D3(BJ)": -12.5}}], "forms_compared_with_outer_waters": {"about": "Each is from its own search, and as DFT left it. Their free energies are by ωB97M-V and the learned potential's vibrations, and are unsure by about 10 kJ/mol. ", "forms": [{"form": "H₂P₂O₇²⁻", "spin": "singlet", "the_ligands'_movable_protons_are_on": {"phosphoryl O": 2}, "free_energy_kJ_per_mol": 0}, {"form": "H₂P₂O₇²⁻", "spin": "singlet", "the_ligands'_movable_protons_are_on": {"phosphoryl O": 2}, "conformation": "closed by a hydrogen bond from an acidic OH to another of its oxygens", "free_energy_kJ_per_mol": 14}]}, "its_clusters_with_outer_waters": [{"hydrogen_bonds_given_to_the_outer_waters": 2, "hydrogen_bonds_taken_from_them": 11, "ωB97M-V_charge_on_them_e": -0.43, "ωB97M-V_chemical_potential_less_that_with_no_outer_waters_kJ_per_mol": -61.5}, {"hydrogen_bonds_given_to_the_outer_waters": 2, "hydrogen_bonds_taken_from_them": 11, "ωB97M-V_charge_on_them_e": -0.42, "ωB97M-V_chemical_potential_less_that_with_no_outer_waters_kJ_per_mol": -47.9}, {"hydrogen_bonds_given_to_the_outer_waters": 2, "hydrogen_bonds_taken_from_them": 12, "ωB97M-V_charge_on_them_e": -0.45, "ωB97M-V_chemical_potential_less_that_with_no_outer_waters_kJ_per_mol": -57.3}]}, {"species": "[Ga(H₂P₂O₇)(H₂O)₄]⁺", "spin": "singlet", "coordination_number": 6, "shape": "octahedral", "opposite_each_other": ["H₂O and H₂O", "H₂O and phosphoryl O of H₂P₂O₇", "H₂O and phosphoryl O of H₂P₂O₇"], "bonds_to_the_centre": [{"donor": "phosphoryl O of H₂P₂O₇", "B3LYP-D4_lengths_Å": [1.929, 1.941], "ωB97M-V_bond_orders": [0.49, 0.48]}, {"donor": "H₂O", "B3LYP-D4_lengths_Å": [2.018, 2.02, 2.023, 2.035], "ωB97M-V_bond_orders": [0.38, 0.38, 0.38, 0.38]}], "ωB97M-V_charges_e": {"Ga": 1.35, "H₂P₂O₇": -1.26, "H₂O, on average": 0.23}, "the_ligands'_movable_protons_are_on": {"phosphoryl O": 2}, "most_positive_proton": {"on": "O", "ωB97M-V_charge_e": 0.454, "B3LYP-D4_bond_length_Å": 0.974}, "ωB97M-V_levels_eV": {"highest filled": -11.085, "lowest empty": 0.283}, "ωB97M-V_dipole_D": 28.5, "ωB97M-V_SMD_solvation_energy_kJ_per_mol": -545.6, "CCSD_T1_diagnostic": 0.0127, "B3LYP-D4_zero_point_energy_kJ_per_mol": 407.7, "symmetry_number": 2, "searched": {"relaxations by the learned potential": 264, "constitutions ranked by DFT": 31, "forms that DFT began to relax": 9}, "other_forms": [{"form": "[Ga(H₂P₂O₇)(H₂O)₅]⁺", "spin": "singlet", "shape": "octahedral", "donors": {"phosphoryl O of H₂P₂O₇": 1, "H₂O": 5}, "the_ligands'_movable_protons_are_on": {"phosphoryl O": 2}, "free_energy_above_it_with_no_outer_waters_kJ_per_mol": {"ωB97M-V": 14.5, "PBE0-D3(BJ)": 8.7, "r²SCAN-D4": 7.2, "LC-ωPBE-D3(BJ)": 14.4}}], "B3LYP-D4_harmonic_wavenumbers_cm⁻¹": "39 54 57 99 111 127 136 151 169 173 188 192 202 215 220 229 232 242 275 304 321 332 351 371 378 401 416 420 450 463 479 486 493 508 514 549 593 687 705 726 742 756 864 890 925 952 991 1021 1039 1070 1181 1258 1585 1588 1598 1607 3278 3715 3718 3722 3732 3739 3759 3788 3789 3793", "B3LYP-D4_atoms_Å": "Ga 0.000 0.000 0.000; O 1.249 0.345 1.430; P 1.163 0.477 2.947; O 1.524 -0.678 3.785; O 2.031 1.730 3.381; O -0.364 0.930 3.275; P -1.503 1.376 2.232; O -1.536 0.293 1.150; O -1.266 2.749 1.711; O -2.759 1.223 3.169; O -1.284 -0.445 -1.498; O 0.064 1.963 -0.536; O 0.018 -1.977 0.414; O 1.528 -0.310 -1.282; H 0.800 -2.294 0.899; H -0.373 2.167 -1.381; H 1.732 0.405 -1.911; H -2.160 -0.025 -1.432; H 1.896 2.537 2.852; H 1.499 -1.136 -1.797; H -3.559 1.695 2.875; H -0.405 2.494 0.163; H -0.966 -0.287 -2.405; H -0.120 -2.591 -0.329", "forms_compared_with_outer_waters": {"about": "Each is from its own search, and as DFT left it. Their free energies are by ωB97M-V and the learned potential's vibrations, and are unsure by about 10 kJ/mol. ", "forms": [{"form": "[Ga(H₂P₂O₇)(H₂O)₄]⁺", "spin": "singlet", "shape": "octahedral", "donors": {"phosphoryl O of H₂P₂O₇": 2, "H₂O": 4}, "the_ligands'_movable_protons_are_on": {"phosphoryl O": 2}, "free_energy_kJ_per_mol": 0}, {"form": "[Ga(H₂P₂O₇)(H₂O)₅]⁺", "spin": "singlet", "shape": "octahedral", "donors": {"phosphoryl O of H₂P₂O₇": 1, "H₂O": 5}, "the_ligands'_movable_protons_are_on": {"phosphoryl O": 2}, "free_energy_kJ_per_mol": 15}]}, "its_clusters_with_outer_waters": [{"hydrogen_bonds_given_to_the_outer_waters": 8, "hydrogen_bonds_taken_from_them": 3, "ωB97M-V_charge_on_them_e": 0.62, "B3LYP-D4_bonds_to_the_centre_Å": {"phosphoryl O of H₂P₂O₇": [1.978, 1.988], "H₂O": [1.982, 1.987, 1.99, 2.036]}, "ωB97M-V_chemical_potential_less_that_with_no_outer_waters_kJ_per_mol": -82.0}], "the_first_cluster's_B3LYP-D4_atoms_Å": "Ga 0.000 0.000 0.000; O 1.598 0.232 1.160; P 1.894 0.390 2.651; O 2.333 -0.830 3.376; O 2.904 1.557 2.867; O 0.518 0.929 3.335; P -0.815 1.449 2.609; O -1.160 0.416 1.547; O -0.652 2.844 2.102; O -1.821 1.326 3.821; O -1.680 -0.227 -1.043; O 0.115 1.986 -0.432; O -0.084 -1.949 0.376; O 1.184 -0.233 -1.572; H 0.623 -2.330 0.973; H -0.251 2.306 -1.302; H 0.814 0.014 -2.464; H -2.249 0.585 -1.189; H 2.574 2.490 2.537; H 1.698 -1.082 -1.691; H -2.592 1.919 3.775; H -0.237 2.550 0.291; H -1.662 -0.748 -1.890; H -0.112 -2.537 -0.435; O 0.068 0.357 -3.932; H -0.552 -0.413 -3.914; H 0.596 0.271 -4.741; O 2.539 -2.469 -2.000; H 3.109 -2.735 -1.225; H 3.122 -2.432 -2.773; O 2.952 3.854 -0.479; H 2.243 3.964 -1.131; H 3.218 2.902 -0.553; O -1.510 -1.723 -3.261; H -0.997 -2.465 -2.842; H -2.310 -2.112 -3.643; O -3.106 1.960 -1.464; H -3.899 1.812 -2.001; H -2.449 2.373 -2.071; O 3.922 -3.102 0.201; H 4.331 -3.981 0.197; H 3.199 -3.153 0.874; O 1.804 -3.003 1.929; H 1.529 -3.761 2.466; H 2.013 -2.267 2.565; O -0.842 2.673 -2.822; H -0.539 3.479 -3.267; H -0.527 1.910 -3.367; O 3.666 1.201 -0.498; H 3.457 0.830 -1.369; H 2.969 0.827 0.082; O 1.990 3.786 2.069; H 2.274 3.870 1.122; H 1.029 3.577 2.045; O -0.481 -6.104 -1.594; H -0.265 -6.619 -2.388; H 0.035 -6.523 -0.886; O -0.007 -3.419 -1.835; H 0.948 -3.257 -2.017; H -0.133 -4.396 -1.761"}], "run_times": ["a search by a learned potential (OrbMol-v2, with a cheap continuum), with single points by B3LYP-D4 in C-PCM water in PySCF, 2 runs (3 to 22 atoms): 18 to 231 s each on 8 vCPUs (AMD EPYC).", "relaxation of the likeliest forms by B3LYP-D4 in C-PCM water, in PySCF, 3 runs (11 to 19 atoms): 53 to 287 s each on 8 vCPUs (AMD EPYC).", "a search by a learned potential (OrbMol-v2, with a cheap continuum), with single points and forces by B3LYP-D4 in C-PCM water in PySCF (22 atoms): 124 s on 8 vCPUs (Intel Xeon).", "relaxation of the likeliest forms by B3LYP-D4 in C-PCM water, in PySCF (3 atoms): 17 s on 4 vCPUs (AMD EPYC).", "vibrations by B3LYP-D4 in C-PCM water, in PySCF (3 atoms): 5 s on 4 vCPUs (AMD EPYC).", "def2-TZVPD single points in PySCF, in four functionals in SMD water, and in ωB97M-V also in C-PCM and a vacuum, 7 runs (3 to 19 atoms): 11 to 355 s each on 4 vCPUs (AMD EPYC, Intel Xeon).", "vibrations by B3LYP-D4 in C-PCM water, in PySCF, 5 runs (11 to 27 atoms): 110 to 1,636 s each on 16 vCPUs (AMD EPYC, Intel Xeon).", "a search of outer waters by a learned potential (OrbMol-v2, with a cheap continuum), 11 runs (47 to 63 atoms): 605 to 1,662 s each on 32 vCPUs (AMD EPYC, Intel Xeon).", "relaxation with outer waters by B3LYP-D4 in C-PCM water, in PySCF, 9 runs (47 to 55 atoms): 502 to 1,093 s each on 16 vCPUs (AMD EPYC, Intel Xeon).", "vibrations with outer waters by B3LYP-D4 in C-PCM water, in PySCF, 16 runs (47 to 60 atoms): 1,202 to 3,996 s each on 32 vCPUs (AMD EPYC, Intel Xeon).", "def2-TZVPD single points in PySCF, in three functionals in SMD water, 9 runs (47 to 55 atoms): 880 to 1,044 s each on 16 vCPUs (AMD EPYC, Intel Xeon).", "a search by a learned potential (OrbMol-v2, with a cheap continuum), with single points by B3LYP-D4 in C-PCM water in PySCF (11 atoms): 107 s on 16 vCPUs (AMD EPYC).", "a search by a learned potential (OrbMol-v2, with a cheap continuum), with single points and forces by B3LYP-D4 in C-PCM water in PySCF, 2 runs (11 to 27 atoms): 88 to 961 s each on 16 vCPUs (AMD EPYC, Intel Xeon).", "relaxation of the likeliest forms by B3LYP-D4 in C-PCM water, in PySCF (27 atoms): 2,663 s on 16 vCPUs (AMD EPYC).", "def2-TZVPD single points in PySCF, in four functionals in SMD water, and in ωB97M-V also in C-PCM and a vacuum, 4 runs (24 to 27 atoms): 660 to 869 s each on 8 vCPUs (AMD EPYC).", "relaxation with outer waters by B3LYP-D4 in C-PCM water, in PySCF, 2 runs (60 to 63 atoms): 940 to 1,146 s each on 32 vCPUs (AMD EPYC, Intel Xeon).", "def2-TZVPD single points in PySCF, in three functionals in SMD water, 2 runs (60 to 63 atoms): 1,481 to 1,500 s each on 32 vCPUs (AMD EPYC, Intel Xeon)."]}